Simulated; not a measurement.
{"formula": "Mn3Co2", "space_group": "R-3m", "property": "relaxed structure and formation energy", "method": {"name": "r²SCAN", "program": "dft", "known_error": "On magnetic metals in our tests, it missed measured formation enthalpies by 0.08 eV per atom and volumes by 2% on average. Its competing phases and elements may have used one too. Put on one zero, their energies agreed within 0.13 meV per atom in nine of ten, but about one magnetic run in fifty ended in another state."}, "notes": ["A learned potential took the relaxation's first steps, and DFT finished it. No distortion of lower symmetry was looked for, except any that an order of spins or orbitals brings, so the crystal may be unstable against one.", "The hull is built from a list of measured and predicted phases of these elements, in the same method. Most of those were relaxed by a learned potential and then loosely by DFT, which in a few left the potential's cell as it was.", "In our tests the cohesive energies of 22 transition metals missed by 0.4 eV per atom on average, and a compound carries its elements' errors in proportion.", "The states at the Fermi level are averaged over about 0.1 eV.", "A label such as Mn1 counts that element's sites, in the structure's order.", "The formation energy is relative to antiferromagnetic δ-Mn (lower in r²SCAN than its usual form) and ferromagnetic fcc Co (lower in r²SCAN than its usual form).", "r²SCAN puts the magnetic metals Cr, Fe and Co too low in energy beside many of their compounds, so one that has been made can seem unstable, most of all where that element is among its competing phases. In our tests, the formation energies of CoSb, Co₂P, Zr₂Co, HfCo₂, FeGe, FeSi and Cr₃Si lay about 0.1 to 0.2 eV per atom above measured ones, but those of Pt's alloys with Cr or Fe (CrPt₃, FePt, FePt₃ and Fe₃Pt) lay about as far below.", "r²SCAN can give a metal moments that are too large, or that the real one lacks, and can choose the wrong order.", "r²SCAN's large moments on Mn made several metals' volumes over 5% too large in our tests."], "caution": "Some of these results are doubtful; see the notes after them.", "values": {"formation_energy_eV_per_atom": -0.127, "energy_above_hull_meV_per_atom": 85, "cohesive_energy_eV_per_atom": 3.95, "band_gap_eV": 0.0, "states_at_fermi_level_per_eV_per_atom": 0.71, "unenhanced_sommerfeld_coefficient_mJ_per_K2_per_mol_of_atoms": 1.66, "density_g_per_cm3": 7.61, "volume_Å3_per_atom": 12.33, "magnetic_order": "antiferromagnetic", "kind_of_order_is_decided_in_this_method": true, "net_moment_μB_per_formula_unit": 0.0, "dimensions_of_bonding": 3, "is_polar": false, "nearest_neighbours_Å": {"Mn–Co": 2.47}, "neighbours": {"Mn1": "6 Co at 2.53 Å and 8 Mn (2 at 2.56 and 6 at 2.88 Å)", "Mn2": "7 Co (1 at 2.47, 3 at 2.51 and 3 at 2.94 Å) and 7 Mn (4 at 2.56 and 3 at 2.88 Å)", "Co": "10 Mn (7 at 2.47 to 2.53 and 3 at 2.94 Å) and 4 Co (1 at 2.50 and 3 at 2.91 Å)"}, "lowest_mixture_of_other_formulas": [{"formula": "Mn2Co", "space_group": "I4/mmm", "share_of_atoms": 0.8, "formation_energy_eV_per_atom": -0.227, "structure_is_from": "our own calculations"}, {"formula": "MnCo2", "space_group": "Cmmm", "share_of_atoms": 0.2, "formation_energy_eV_per_atom": -0.151, "structure_is_from": "our own calculations"}], "energy_above_that_mixture_meV_per_atom": 85}, "structure": {"cell": {"a": 4.126, "c": 12.547}, "sites": [["Mn", "3a", 0, 0, 0], ["Mn", "6c", 0, 0, 0.2037], ["Co", "6c", 0, 0, 0.4003]], "relaxed_in": "r²SCAN", "before_relaxation": {"source": "a calculated one from the Alexandria database", "space_group": "C2/c", "cell": {"a": 8.283, "b": 4.306, "c": 6.359, "beta": 111.21}, "sites": [["Mn", "4e", 0, 0.1632, 0.25], ["Mn", "8f", 0.1982, 0.1666, 0.6536], ["Co", "8f", 0.1001, 0.3352, 0.9502]]}}, "notes_on_the_results": {"notes": ["The crystal's relaxation began in space group C2/c with 10 atoms in the primitive cell, and ended within 0.03 Å of the higher symmetry of space group R-3m.", "No other structure of this formula was found to lie lower.", "Against the structure on which the magnetic orders were first compared, the lowest one's relaxation strains the crystal by up to 2.5% and shifts atoms by up to 0.15 Å."]}, "run_times": {"relaxation_and_ground_state": ["The learned potential PET-OMat, first guess at the structure, which DFT may not use (10 atoms): 9 s on 4 vCPUs (AMD EPYC).", "r²SCAN single point, 24 runs (spin-polarised): from 15 s (10 atoms, 384 k-points, light settings) to 2.9 min (40 atoms, 96 k-points, light settings) on 4 vCPUs, summing to 20 min.", "r²SCAN single point, 6 runs (spin-polarised): from 8 s (20 atoms, 192 k-points, light settings) to 27 s (10 atoms, 720 k-points) on 16 vCPUs, summing to 94 s.", "r²SCAN single point, 3 runs (20 atoms, 192 k-points, spin-polarised, light settings): 4 s each on one H100 GPU, summing to 12 s.", "r²SCAN relaxation (10 atoms, 405 k-points, spin-polarised, 14 steps): 16 min on 4 vCPUs (Intel Xeon 6975P-C).", "r²SCAN relaxation, 5 runs (spin-polarised): from 15 s (20 atoms, 168 k-points, 4 steps) to 8.1 min (20 atoms, 160 k-points, 21 steps) on 16 vCPUs (AMD EPYC), summing to 10 min.", "r²SCAN relaxation (20 atoms, 144 k-points, spin-polarised, 6 steps): 4 s on one H100 GPU.", "r²SCAN single point, 2 runs (spin-polarised, light settings): 2.9 min (10 atoms, 384 k-points) and 4.8 min (20 atoms, 192 k-points) on 16 vCPUs.", "r²SCAN single point (10 atoms, 400 k-points, spin-polarised, light settings): 76 s on one H100 GPU.", "r²SCAN single point, with its SCF unconverged (20 atoms, 192 k-points, spin-polarised, light settings): 15 min on 4 vCPUs (Intel Xeon Platinum 8488C).", "r²SCAN single point with band energies (10 atoms, 720 k-points, bands at 501 k-points, spin-polarised): 4 s on one H100 GPU.", "Together these used 8.6 vCPU-hours and 97 s of an H100."]}}